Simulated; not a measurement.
{"formula": "MnZrO4", "space_group": "P2/c", "property": "effective masses", "method": {"name": "r²SCAN+U without spin–orbit coupling or phonons, as the bare bands' conductivity masses, averaged over each edge's carriers at 300 K", "program": "The DFT code and BoltzTraP2 26.3.1"}, "notes": ["A carrier's mass is the harmonic mean over directions.", "The distance to the next band is the least at one k-point, among the states within 0.1 eV of the edge.", "The moments are held in their order, which a real crystal may have lost at 300 K. Another order, even of nearly the same energy, can halve or double a heavy mass.", "These masses can depend strongly on the U, and with the same U two codes differed by a quarter in one of our tests. Real carriers in such a crystal may hop as small polarons, which are left out.", "The remaining notes are on the crystal's structure and ground state.", "In our tests on oxides, the gap in r²SCAN with a U missed measured ones by 0.5 eV on average, and was about as often too wide as too narrow.", "r²SCAN+U can choose the wrong magnetic order, or give one to a crystal that really has none."], "caution": "Some of these results are doubtful; see the notes after them.", "structure": {"cell": {"a": 4.779, "b": 5.204, "c": 5.04, "beta": 98.84}, "sites": [["Mn", "2e", 0, 0.1634, 0.25], ["Zr", "2f", 0.5, 0.719, 0.25], ["O", "4g", 0.2313, 0.0794, 0.9832], ["O", "4g", 0.2571, 0.4055, 0.402]], "relaxed_in": "r²SCAN+U (U = 1.7 eV on Mn)", "starting_structure": "a calculated one from the Alexandria database"}, "values": {"electron_mass_mₑ": 2.0, "electron_masses_by_direction_mₑ": {"along [10−1]": 1.2, "at 4° from [101]": 2.3, "along b": 5.2}, "electron_density_of_states_mass_mₑ": 4.5, "effective_density_of_conduction_states_at_300_K_per_cm3": 2.4e+20, "distance_to_the_next_conduction_band_of_its_spin_eV": 0.04, "hole_mass_mₑ": 4.3, "hole_masses_by_direction_mₑ": {"at 6° from c": 2.0, "along b": 8.4, "at 6° from the normal to the bc plane": 12}, "hole_density_of_states_mass_mₑ": 5.8, "effective_density_of_valence_states_at_300_K_per_cm3": 3.5e+20, "distance_to_the_next_valence_band_of_its_spin_eV": 0.04}, "ground_state": {"method": "r²SCAN+U", "program": "dft", "energy_above_hull_meV_per_atom": 44, "magnetic_order": "antiferromagnetic"}, "notes_on_the_results": {"notes": ["The magnetic cell is twice as large as the crystal's primitive cell. That folds the bands, so the next band can be the same one, brought from another wavevector."], "on_the_method": {"known_error": "We have no test on magnets or on bands as narrow as its holes', whose masses depend strongly on the functional and the U, and whose real carriers often hop as small polarons."}}, "run_times": {"this_property": ["r²SCAN+U single point with band energies, 6 runs (24 atoms, 168 k-points, spin-polarised): from 12 s (bands at 2 k-points) to 70 s (bands at 320 k-points) on 16 vCPUs (AMD EPYC), summing to 4.9 min.", "BoltzTraP2, band interpolation and Boltzmann transport (24 atoms, 18 bands, 598 irreducible k-points): 11 s on 4 vCPUs (AMD EPYC).", "Together these used 79 vCPU-minutes."]}}